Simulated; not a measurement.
{"formula": "RaCaCl4", "space_group": "P2/c", "property": "refractive index and optical absorption", "method": {"name": "r²SCAN+rVV10 by independent particles, moved to HSE06's gap, without excitons, local fields, phonons or spin–orbit coupling", "program": "dft", "known_error": "In our tests on 54 crystals with direct gaps over 1.2 eV, it missed the refractive index measured below the gap by 3% on average, while Abbe numbers were about a quarter too high, and absorption near the edge was often only half the measured."}, "notes": ["The onsets rest on HSE06's gap, which is too narrow in such halides, and leave out excitons, which lower a real edge and so take back part of that error. In our tests on five, that gap lay from 1.5 eV under the measured edge of absorption to 0.3 above it.", "The remaining notes are on the crystal's structure and ground state.", "Nearly all the compounds of Ra from which the hull is built are copies of like elements' compounds, so a missing competing phase is likelier than usual.", "The gap of a halide in r²SCAN+rVV10 is typically 25 to 35% too narrow, by our tests."], "structure": {"cell": {"a": 7.082, "b": 7.329, "c": 7.316, "beta": 99.21}, "sites": [["Ra", "2e", 0, 0.2334, 0.25], ["Ca", "2f", 0.5, 0.6733, 0.25], ["Cl", "4g", 0.2636, 0.4457, 0.993], ["Cl", "4g", 0.2578, 0.0689, 0.6017]], "relaxed_in": "r²SCAN+rVV10", "starting_structure": "a guess, made by putting other elements into another crystal's structure, with its cell estimated from like compounds, by learned potentials and a fit to DFT's volumes"}, "values": {"refractive_index_at_long_wavelengths": 1.69, "electronic_permittivity": 2.84, "refractive_index_at_589_nm": 1.71, "refractive_index_at_589_nm_by_polarisation": {"at 31° from c": 1.7, "along b": 1.71, "at 40° from a": 1.72}, "birefringence_at_long_wavelengths": 0.016, "birefringence_at_589_nm": 0.018, "abbe_number": 47, "onset_of_direct_absorption_at_1_per_μm_eV": 6.66, "onset_above_band_gap_eV": 0.1, "onset_of_direct_absorption_at_10_per_μm_eV": 7.35, "direct_absorption_at_589_nm_per_μm": 0, "efficiency_of_an_ideal_solar_cell_0.5_μm_thick_by_direct_absorption_percent": 0.0}, "ground_state": {"method": "r²SCAN+rVV10", "program": "dft", "energy_above_hull_meV_per_atom": 33, "magnetic_order": "none"}, "notes_on_the_results": {"notes": ["Every transition is moved up by 0.77 eV, which makes the least direct gap 6.57 eV, as in HSE06. That is also its band gap.", "The transition across r²SCAN+rVV10's least direct gap, at Γ, is allowed: its Kane energy 2|p|²/m is 1.68 eV, as a mean over polarisations.", "Some polarisation reaches 1 per μm at 6.59 eV, and at 6.79 eV all of them do, a spread of 0.20 eV. The first polarisation lies nearly perpendicular to the ab plane and the last along b, 90° apart.", "Up to 14 eV, the mean ε₂, smoothed by 0.1 eV, has peaks of 4.4 at 8.5 eV and 5.0 at 9.7 eV."]}, "run_times": {"this_property": ["HSE06 single point with band energies (12 atoms, 16 k-points, bands at 4 k-points): 17 s on 16 vCPUs (Intel Xeon).", "r²SCAN+rVV10 single point with independent-particle optics, 2 runs (12 atoms, 48 k-points): 24 s (1 k-point for the optics, 61 empty bands) and 5.1 min (91 empty bands, k·p interpolation between the k-points) on 4 vCPUs (AMD EPYC).", "Together these used 27 vCPU-minutes."]}}